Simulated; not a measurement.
{"formula": "CaBi2PtO6", "space_group": "R3", "property": "electric field gradients and quadrupole couplings", "method": {"name": "r²SCAN", "program": "dft", "known_error": "In our tests on 74 crystals, 83 quadrupole couplings of various elements lay typically 10% from the measured ones, and within 25% four times in five, though small ones can be far off."}, "notes": ["The gradients are for atoms at rest. Vzz is the tensor's principal value of largest size. A coupling is the size of eQVzz/h, for the isotope's tabulated quadrupole moment Q (Stone, IAEA, INDC(NDS)-0833, 2021, and for Bi arXiv:2503.19488). A site's number counts its element's sites in the structure's order. The gradients are calculated with harder PAW data than usual, which can change the gradients at elements other than Bi by about a tenth.", "Spin–orbit coupling is left out, which can move the gradients at and beside Bi and Pt. In our tests it moved some heavy elements' by next to nothing, and Bi's in Bi₂Se₃ by over half.", "The remaining notes are on the crystal's structure and ground state.", "In our tests on compounds of Rh, Ir, Pd, Pt or Au with oxygen or a halogen, the gap in r²SCAN was typically 30 to 50% narrower than HSE06's, which may itself be too wide.", "With spin–orbit coupling a gap in r²SCAN is usually too narrow, so it needn't be nearer the real one than the gap without."], "caution": "Some of these results are doubtful; see the notes after them.", "values": {"sites": {"Ca": {"Vzz_1e21_V_per_m2": 1.52, "asymmetry": 0.0, "isotope": "43Ca", "quadrupole_coupling_size_MHz": 1.5, "highest_NQR_line_MHz": 0.321}, "Bi1": {"Vzz_1e21_V_per_m2": -18.9, "asymmetry": 0.0, "Vzz_axis": "along c", "isotope": "209Bi", "quadrupole_coupling_size_MHz": 193, "highest_NQR_line_MHz": 32.1}, "Bi2": {"Vzz_1e21_V_per_m2": -17.0, "asymmetry": 0.0, "Vzz_axis": "along c", "isotope": "209Bi", "quadrupole_coupling_size_MHz": 173, "highest_NQR_line_MHz": 28.8}, "Pt": {"Vzz_1e21_V_per_m2": null}, "O1": {"Vzz_1e21_V_per_m2": -7.88, "asymmetry": 0.97, "isotope": "17O", "quadrupole_coupling_size_MHz": 4.88, "highest_NQR_line_MHz": 1.3}, "O2": {"Vzz_1e21_V_per_m2": 8.77, "asymmetry": 0.89, "isotope": "17O", "quadrupole_coupling_size_MHz": 5.43, "highest_NQR_line_MHz": 1.46}}}, "structure": {"cell": {"a": 5.812, "c": 14.551}, "sites": [["Ca", "3a", 0, 0, 0], ["Bi", "3a", 0, 0, 0.2181], ["Bi", "3a", 0, 0, 0.7251], ["Pt", "3a", 0, 0, 0.5145], ["O", "9b", 0.0073, 0.412, 0.7774], ["O", "9b", 0.0473, 0.7636, 0.6014]], "relaxed_in": "r²SCAN", "starting_structure": "a calculated one from the Alexandria database"}, "ground_state": {"method": "r²SCAN", "program": "dft", "energy_above_hull_meV_per_atom": 60, "magnetic_order": "none"}, "notes_on_the_results": {"notes": ["In 10²¹ V/m², Vzz comes out as +1.75 (asymmetry 0.00) at Pt. That isn't given as a value, since it's what is left of large parts that cancel, on which our codes have disagreed.", "By Löwdin's projections, Bi1's p orbital along the axis of Vzz holds 0.58 electrons, and the two across it 0.54 each on average; Bi2's p orbital along the axis of Vzz holds 0.58 electrons, and the two across it 0.54 each on average. These counts move charge from anions to cations, so they compare only between sites with like neighbours, and to about 0.03 electron. In our tests an imbalance of under 0.2 electron followed the gradient poorly.", "Where the asymmetry is near 1, Vzz's sign and axis say little."]}, "run_times": {"this_property": ["r²SCAN single point with electric field gradients (10 atoms, 320 k-points, 800 eV cutoff): 35 s on 4 vCPUs (AMD EPYC).", "r²SCAN single point (10 atoms, 320 k-points): 17 s on 4 vCPUs (AMD EPYC).", "Together these used 3.5 vCPU-minutes."]}}